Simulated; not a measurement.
{"formula": "ThRu", "space_group": "Cmcm", "property": "phonon-limited electrical resistivity", "method": {"name": "Harmonic phonons and their coupling to the electrons by linear response in PBEsol, with spin–orbit coupling, and then the Boltzmann equation, whose result our own script scales to the converged plasma energy", "program": "dft", "known_error": "In our tests on 16 heavy metals it gave 0.6 to 1.3 times the measured resistivities, and typically 0.85 times."}, "notes": ["The mesh of phonons stands for a supercell 11 Å wide. The electrons' smearing of 0.4 eV, with which the phonons were calculated, can hide a weak charge-density wave. For the sums over the Fermi surface, the phonons and their coupling were interpolated onto a much denser mesh.", "The resistivity that is given without an axis is the inverse of the conductivity's mean over directions, the mean free path is a mean too, and the plasma energy a root mean square.", "In our tests on 19 superconductors, which were without spin–orbit coupling, λ in PBEsol missed the value inferred from experiment by a factor of 1.4 on average.", "It's in PBEsol since we don't run r²SCAN's linear response with spin–orbit coupling."], "caution": "Some of these results are doubtful; see the notes after them.", "structure": {"cell": {"a": 3.852, "b": 11.773, "c": 3.936}, "sites": [["Th", "4c", 0, 0.136, 0.25], ["Ru", "4c", 0, 0.4073, 0.25]], "relaxed_in": "r²SCAN", "starting_structure": "a calculated one from the Materials Project"}, "values": {"resistivity_300K_microohm_cm": 33, "resistivity_by_axis_300K_microohm_cm": {"a": 26, "b": 87, "c": 25}, "resistivity_rise_300K_percent_per_K": 0.35, "resistivity_77K_microohm_cm": 6.6, "resistivity_of_8nm_wire_along_best_of_three_axes_300K_microohm_cm": 39, "current_weighted_mean_free_path_300K_nm": 5.4, "drude_lifetime_300K_fs": 11, "electronic_thermal_conductivity_by_wiedemann_franz_300K_W_per_m_K": 22, "plasma_energy_eV": 3.7, "plasma_energy_by_axis_eV": {"a": 4.2, "b": 2.3, "c": 4.2}, "root_mean_square_fermi_speed_1e6_m_per_s": 0.42, "states_of_both_spins_at_fermi_level_per_eV_per_atom": 0.64, "electron_phonon_coupling_lambda": 0.37, "transport_electron_phonon_coupling": 0.39, "phonon_energy_below_which_half_of_the_transport_coupling_lies_meV": 12, "phonon_energy_below_which_half_of_the_resistivity_at_77K_lies_meV": 11}, "ground_state": {"method": "r²SCAN", "program": "dft", "energy_above_hull_meV_per_atom": 0, "magnetic_order": "none"}, "notes_on_the_results": {"notes": ["The values aren't for the structure given, but for the one to which it relaxes again in PBEsol without spin–orbit coupling, where its volume is 3.4% smaller and its cell's proportions change by 2%.", "The density of states is averaged over much less than 0.1 eV, and a mean over that range differs from it.", "In μΩ cm, the resistivity is 1207 times the transport coupling, λ_tr, over the square of the plasma energy in eV, times 0.98 for how fully 300 K excites the phonons, and times 0.98 for the rest: the current favours the states that scatter least, and the bands change within kT of the Fermi level. The rise with temperature and the value at 77 K are by Ziman's formula, which at 77 K lay 10 to 80% above the full Boltzmann equation in our tests.", "The wire is a square one along c, the best of three directions at right angles, whose walls scatter every electron diffusely. Wires in other directions may differ: in our two tests on cubic metals, they gave up to 7% more in NiAl, and about twice as much in ReO₃.", "The mean free path isn't scaled to the converged plasma energy, and its convergence with the mesh for the Fermi surface wasn't checked. With an eighth of the points on the mesh for the Fermi surface, the resistivity comes out within 1%, and the wire's differs by under 1%. The full mesh's density of states is within 3% of the converged one. The phonons' own mesh wasn't refined. The phonons were calculated directly at none of the wavevectors that would double the primitive cell, so an instability there could be missed."]}, "run_times": {"this_property": ["PBEsol single point (4 atoms, 120 k-points): 3 s on 4 vCPUs (AMD EPYC 9R45).", "PBEsol relaxation, 2 runs (4 atoms): 11 s (400 k-points, 6 steps) and 37 s (2,304 k-points, 5 steps) on 4 vCPUs (Intel Xeon 6975P-C).", "PBEsol+SOC DFPT electron–phonon coupling with its ground state, Boltzmann resistivity and Eliashberg equations (4 atoms, 405 k-points, 15-point q-mesh, 7,680-point fine k- and q-mesh): 2.3 h on 60 vCPUs (Intel Xeon).", "Together these used 135 vCPU-hours."]}}